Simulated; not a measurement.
{"formula": "C9H11CdCl2NO6", "space_group": "P-1", "property": "band gap", "method": {"name": "HSE06, without phonons or spin–orbit coupling, but for the values that name the coupling", "program": "dft", "known_error": "In our tests on crystals of molecules or rare-gas atoms, HSE06's gap was 2 to 4.6 eV narrower than our G₀W₀'s and 3.8 narrower than one measured band gap, though 0.3 above one edge of absorption."}, "notes": ["HSE06's band edges were sought on its k-mesh, at points where the ground state's bands lie at or near their edges, and where its own levels pointed to a narrower gap. So a place that symmetry doesn't fix is usually taken from those bands, and is only rough.", "Coordinates of k are in the reciprocal axes of the conventional cell."], "values": {"band_gap_eV": 4.25, "gap_type": "indirect, but nearly direct", "valence_top_at": "zone-boundary point k = (0.5, 0, 0)", "conduction_bottom_at": "zone-boundary point k = (0, 0.5, 0)", "least_direct_gap_eV": 4.27, "least_direct_gap_at": "near k = (0.01, 0.42, −0.02)", "band_gap_with_spin_orbit_eV": 4.24}, "structure": {"cell": {"a": 7.791, "b": 9.176, "c": 10.478, "alpha": 100.67, "beta": 102.99, "gamma": 113.54}, "sites": [["N", "2i", 0.0135, 0.3563, 0.2197], ["H", "2i", 0.002, 0.3144, 0.5353], ["H", "2i", 0.1085, 0.8907, 0.3137], ["H", "2i", 0.1505, 0.9926, 0.4896], ["H", "2i", 0.1878, 0.4861, 0.591], ["H", "2i", 0.1822, 0.2009, 0.9899], ["H", "2i", 0.2729, 0.7405, 0.1997], ["H", "2i", 0.3059, 0.2783, 0.8748], ["H", "2i", 0.3543, 0.9966, 0.4375], ["H", "2i", 0.3612, 0.4168, 0.0388], ["H", "2i", 0.3111, 0.315, 0.6427], ["H", "2i", 0.4771, 0.4186, 0.3655], ["Cd", "2i", 0.3088, 0.8433, 0.8323], ["C", "2i", 0.0537, 0.5009, 0.1933], ["C", "2i", 0.1011, 0.1661, 0.307], ["C", "2i", 0.1273, 0.4837, 0.8713], ["C", "2i", 0.164, 0.3312, 0.2807], ["C", "2i", 0.2112, -0.0049, 0.4054], ["C", "2i", 0.2463, 0.3081, 0.9547], ["C", "2i", 0.2446, 0.6252, 0.2243], ["C", "2i", 0.3611, 0.4472, 0.3174], ["C", "2i", 0.4036, 0.5985, 0.2881], ["O", "2i", 0.0726, 0.9398, 0.7309], ["O", "2i", 0.083, 0.3404, 0.8965], ["O", "2i", 0.1413, 0.371, 0.5942], ["O", "2i", 0.2521, 0.1505, 0.3754], ["O", "2i", 0.2958, 0.594, 0.8979], ["O", "2i", 0.4144, 0.2828, 0.6841], ["Cl", "2i", 0.2897, 0.7364, 0.5833], ["Cl", "2i", 0.3174, 0.9841, 0.0778]], "relaxed_in": "r²SCAN+rVV10", "starting_structure": "a measured one from the Crystallography Open Database"}, "ground_state": {"method": "r²SCAN+rVV10", "program": "dft", "energy_above_hull_meV_per_atom": 185, "band_gap_eV": 3.32, "magnetic_order": "none"}, "notes_on_the_results": {"notes": ["The gap with spin–orbit coupling is HSE06's, less the 0.01 eV that the coupling takes from the gap in r²SCAN on this structure.", "The remaining notes are on the crystal's structure and ground state.", "Its volume ends 7% smaller than in the measured structure from which it began. The calculation leaves out thermal and zero-point expansion."]}, "run_times": {"this_property": ["HSE06 single point with band energies (60 atoms, 12 k-points, bands at 7 k-points): 43 s on 32 vCPUs (Intel Xeon).", "r²SCAN single point, 2 runs (60 atoms): 13 s (18 k-points) and 83 s (75 k-points) on 16 vCPUs (Intel Xeon).", "r²SCAN single point with band energies, 3 runs (60 atoms, 18 k-points): from 34 s (bands at 46 k-points) to 69 s (bands at 30 k-points) on 16 vCPUs (Intel Xeon), summing to 2.8 min.", "r²SCAN+SOC single point with band energies (60 atoms, 18 k-points, with a search for the band edges over many further k-points): 64 s on 16 vCPUs (Intel Xeon).", "Together these used 1.8 vCPU-hours.", "Of these, the runs added for a study of the band edges with spin–orbit coupling (methods run: r²SCAN, r²SCAN+SOC) used 88 vCPU-minutes.", "A calculation may also rest on runs that weren't added for it."]}}